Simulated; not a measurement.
{"formula": "AgNb3O8", "space_group": "Ibam", "property": "point defect", "of": {"defect": "O vacancy", "site": ["O", "8j", 0.1094, 0.5746, 0]}, "method": {"name": "DD-RSH-CAM supercell at one k-point, with the atoms held where r²SCAN left them after a search in PBEsol, and corrected for its size", "program": "VASP 6.6.1, with our DFT code for the band gap and the permittivities, and pydefect 0.10.1 for the correction", "known_error": "Seven anion vacancies' levels were 0.2 eV from measured ones on average."}, "notes": ["VASP then ran DD-RSH-CAM on four of the defect's structures and on the perfect cell, with the atoms held. Those are the states that were stable in r²SCAN or might become so, and the hybrid hasn't tested any other charge. The valence-band top is the perfect cell's highest level, moved by r²SCAN's step from its k-point to the true top, and the gap of 3.8 eV is DD-RSH-CAM's by our DFT code. DD-RSH-CAM's share of exact exchange falls from 100% at short range to 15% at long range, which is the inverse of the crystal's electronic permittivity, and is half way between at 0.3 Å. Where a band edge is made of d levels whose shell isn't full, DD-RSH-CAM's gap can be far too wide: by 1 to 3 eV in the monoxides from MnO to NiO (Liu et al., 2020, J. Phys.: Condens. Matter 32, 015502). In our tests it is 0.7 eV too wide in TiO₂, whose shell is empty, and in LiCoO₂, whose cobalt has no moment, it is 6.5 eV where HSE06 gives 4.2.", "The remaining notes are on the crystal's structure and ground state.", "The measured crystal that matches it was made under high pressure, and may be only metastable at normal pressure.", "A real form can lie above another if it is made at high pressure or temperature. DFT can also misrank two forms, as r²SCAN puts rutile above anatase, and hcp Co above bcc.", "r²SCAN puts Cu's and Ag's filled d levels too high, so such a compound's gap is typically 0.8 to 1.5 eV too narrow, and can close."], "caution": "Some of these results are doubtful; see the notes after them.", "structure": {"cell": {"a": 7.399, "b": 10.355, "c": 7.049}, "sites": [["Ag", "4a", 0, 0, 0.25], ["Nb", "4b", 0.5, 0, 0.25], ["Nb", "8j", 0.245, 0.2338, 0], ["O", "8j", 0.0125, 0.1682, 0], ["O", "8j", 0.1094, 0.5746, 0], ["O", "16k", 0.1925, 0.3581, 0.1994]], "relaxed_in": "r²SCAN", "starting_structure": "a measured one from the Crystallography Open Database"}, "values": {"host_band_gap_eV": 3.77, "stable_charges": [2, 0], "further_charges_may_be_stable": true, "transition_levels": [{"charges": "+2/0", "above_valence_band_eV": 2.86, "below_conduction_band_eV": 0.91}]}, "ground_state": {"method": "r²SCAN", "program": "our DFT code", "energy_above_hull_meV_per_atom": 9, "magnetic_order": "none"}, "notes_on_the_results": {"notes": ["Charges from +2 to 0 were calculated, in a supercell of 96 atoms whose images lie 10.2 Å apart. There, at one k-point, VASP relaxed eight defect structures with PBEsol, and then, with r²SCAN, the best at each charge that the defect held. A relaxation stops, often at its first step in the second functional, once it is predicted to gain under 4 meV more in the first or 8 meV in the second, and that gain is counted. One that runs out of steps may have up to 50 meV left. The size correction (after Kumagai and Oba) uses a static permittivity of 24 to 75 by axis. Of three sites it is on the one that is lowest at a charge of +2, by 0.02 and 0.40 eV in PBEsol. Its other charges were started only there, and on another site its levels may differ.", "As the Fermi level rises through the gap, the defect's charge goes from +2 to 0. (+2/0) lies 2.86 eV above the valence-band top and 0.91 eV below the conduction-band bottom. It takes more than one electron at once, but there the charge +1 lies 0.02 eV higher, so near that a negative U isn't shown. No negative state was found to be stable in the gap.", "Counting from the valence-band top, the study from r²SCAN's energies, in HSE06's gap of 3.0 eV, has (+2/0) at 2.29 eV. That puts (+2/0) 0.75 eV below HSE06's conduction-band bottom.", "At a charge of +2, its 3 nearest Nb (at first 1.97 to 2.09 Å away) move about 0.1 Å outwards, and its 3 nearest O (at first 2.24 to 2.31 Å away) move by 0.2 to 0.5 Å inwards. At a charge of 0, its 3 nearest Nb (at first 1.97 to 2.09 Å away) move about 0.05 Å inwards, and its 3 nearest O (at first 2.24 to 2.31 Å away) move about 0.15 Å inwards.", "No run was made at a negative charge, since the search stops where PBEsol shows no level of the defect's own for more electrons, so such a state isn't ruled out.", "The remaining notes are on the crystal's structure and ground state.", "The crystal lies 9 meV per atom above another structure of this formula, one built by analogy with a form of AgTa₃O₈, in space group P2_1/c."]}, "run_times": {"this_property": ["Our DFT code, r²SCAN DFPT permittivity and Born charges with their ground state (24 atoms, 72 k-points, 192-point k-mesh for the field's response in a reduced basis): 5.2 min on 16 vCPUs (Intel Xeon).", "Our DFT code, RPA@r²SCAN dielectric matrix at one q-point with its ground state (24 atoms, 4 k-points, 1,127 empty bands, 150 eV screening cutoff): 1.9 min on 16 vCPUs (Intel Xeon).", "Our DFT code, DD-RSH-CAM single point (24 atoms, 45 k-points): 74 s on 16 vCPUs (AMD EPYC).", "Our DFT code, DD-RSH-CAM's screened stand-in single point with band energies (24 atoms, 45 k-points, bands at 2 k-points): 89 s on 16 vCPUs (AMD EPYC).", "Our DFT code, r²SCAN single point (24 atoms, 45 k-points): 9 s on 4 vCPUs (Intel Xeon).", "Our DFT code, HSE06 single point with band energies (24 atoms, 45 k-points, bands at 2 k-points): 2.2 min on 16 vCPUs (Intel Xeon).", "Our DFT code, r²SCAN single point with band energies (24 atoms, 4×4×4 k-mesh, bands at 4 k-points): 19 s on 4 vCPUs (Intel Xeon).", "Our DFT code, r²SCAN DFPT Γ-point phonons, permittivity and Born charges with their ground state (24 atoms, 72 k-points, 192-point k-mesh for the field's response in a reduced basis): 39 min on 16 vCPUs (Intel Xeon).", "pydefect, finite-size charge corrections, 15 runs: 2 to 5 s each on 4 vCPUs, summing to 41 s.", "Its runs, timed or not, include those on the perfect crystal, and the semilocal search for the defect's structures."]}}